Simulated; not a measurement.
{"material": "amorphous Hf₅₉La₄₁ oxynitride with 29% N", "nominal_atomic_percent": {"Hf": 22.98, "La": 15.97, "N": 17.71, "O": 43.35}, "how_its_cells_were_made": "The learned potential PET-MAD-S 1.6 cooled 6 melts of about 101 atoms (starting temperature 4400 to 4500 K) at 97 to 99 K/ps, with its pressure corrected to DFT's, to 45% of their starting temperature, and then to 300 K in a few ps. VASP, in r²SCAN+rVV10 without spin, then relaxed each glass's atoms and volume at 0 K. Springs kept the hot anions from pairing. So fast a quench leaves more disorder than a real glass has, and the composition may really crystallise or unmix.", "cell": "Number 1 of 6. One cell's values scatter about the glass's.", "atoms_in_the_cell": {"Hf": 23, "La": 16, "N": 18, "O": 43}, "structure": {"method": "A learned potential's quench, last relaxed in r²SCAN+rVV10 by our DFT code.", "cubic_cell_side_angstrom": 11.411, "positions_angstrom": {"Hf": [[1.66, 1.7, 10.97], [4.34, 10.55, 0.93], [2.7, 5.13, 6.66], [7.13, 11.06, 11.05], [8.39, 0.92, 7.34], [2.32, 11.37, 6.99], [4.89, 2.31, 1.22], [8.07, 4.08, 1.69], [4.78, 4.17, 3.73], [2.32, 4.12, 1.61], [2.77, 5.02, 9.86], [2.04, 8.29, 8.66], [0.88, 9.69, 11.27], [6.31, 4.02, 6.49], [8.15, 2.32, 4.42], [10.03, 11.29, 9.77], [5.75, 10.09, 8.25], [10.55, 0.21, 5.0], [5.54, 5.72, 0.78], [10.75, 9.3, 3.02], [4.56, 8.19, 10.45], [9.49, 8.58, 8.85], [6.01, 8.69, 2.67]], "La": [[4.4, 8.07, 5.74], [8.53, 7.87, 0.58], [8.37, 6.54, 3.93], [0.47, 2.71, 7.98], [10.8, 5.17, 11.04], [0.47, 7.97, 5.8], [9.64, 5.4, 7.19], [2.28, 7.43, 1.97], [8.18, 9.27, 5.87], [4.61, 1.79, 9.17], [5.22, 0.33, 4.81], [8.08, 2.92, 9.9], [6.59, 6.37, 8.97], [2.14, 0.72, 2.96], [11.27, 4.25, 4.04], [10.19, 1.37, 1.55]], "N": [[10.37, 9.59, 5.01], [5.96, 3.94, 1.98], [8.39, 0.39, 5.32], [5.22, 10.29, 10.4], [0.12, 9.13, 9.39], [6.58, 10.21, 1.44], [1.92, 6.27, 8.35], [6.1, 2.74, 4.8], [2.18, 9.39, 6.95], [8.74, 9.8, 10.47], [0.21, 0.24, 11.06], [4.45, 6.05, 10.41], [11.25, 11.26, 3.05], [3.43, 2.95, 2.94], [4.5, 8.31, 8.4], [6.91, 0.53, 8.64], [4.62, 4.99, 5.75], [1.04, 2.49, 1.42]], "O": [[3.18, 3.8, 8.24], [6.46, 7.52, 10.93], [6.59, 7.94, 4.54], [1.01, 4.14, 6.15], [0.95, 8.29, 3.56], [2.34, 10.19, 1.37], [2.04, 1.11, 8.83], [2.49, 6.75, 5.49], [7.17, 4.82, 11.23], [8.31, 2.95, 6.58], [2.54, 8.62, 10.64], [3.96, 5.66, 2.24], [10.28, 2.14, 4.21], [8.08, 2.11, 2.4], [6.7, 6.81, 2.07], [9.32, 5.77, 1.65], [6.14, 3.69, 8.45], [3.63, 3.49, 0.01], [1.22, 5.36, 2.69], [4.65, 0.61, 2.34], [11.22, 8.55, 1.04], [1.72, 5.64, 0.13], [9.41, 10.56, 7.83], [9.17, 6.82, 9.76], [3.46, 0.92, 0.05], [9.76, 7.7, 7.07], [0.47, 0.77, 6.42], [10.4, 6.06, 5.05], [8.59, 4.26, 3.74], [10.06, 4.21, 9.05], [4.47, 8.41, 1.22], [7.36, 8.68, 8.17], [5.91, 10.01, 6.22], [9.84, 1.58, 8.62], [6.17, 1.68, 11.2], [8.8, 0.93, 11.02], [4.29, 0.15, 7.58], [9.48, 3.41, 0.4], [8.82, 8.6, 2.83], [1.13, 3.46, 10.11], [2.97, 0.45, 5.15], [4.5, 9.47, 3.71], [7.43, 5.69, 6.61]]}}, "density": {"method": "The volume that VASP's r²SCAN+rVV10 gave after the learned potential's quench.", "known_error": "It was 4% from the measured density (root mean square) in 45 oxide glasses and dense films.", "g_per_cm3": 8.12}, "thermal_conductivity": {"method": "Calculated by the harmonic theory of Allen and Feldman, in r²SCAN+rVV10 without spin, by our plane-wave PAW DFT code. That relaxed the cell's atoms again at its volume, to 0.003 eV/Å, and found its force constants by perturbation theory, at 500 eV and Γ. They were interpolated to 4×4×4 wavevectors, with the long-ranged forces of the Born charges. A mode's diffusivity sums its couplings to the others by the heat flux, and we gave that sum's delta function a Gaussian's standard deviation of 0.96 meV, which is four spacings of the lower half of the modes. The modes have Bose–Einstein statistics, and the structure is frozen at every temperature. Anharmonicity, the long free paths of sound waves, any electrons' heat and a film's interfaces are left out.", "known_error": "It usually reads low, and it failed its check on films. For about 55 bulk oxide glasses at room temperature, it gave a median 0.8 of the measured value, and 0.65 to 1.1 for eight in ten. About a quarter of those were measured as diffusivities, which we multiplied by our own heat capacities. For 19 oxide and nitride films the median was 0.8 too, but that range was 0.5 to 1.6, and it predicted the changes between one laboratory's films no better than assuming none. In–Zn and In–Ga–Zn oxides read 0.45 to 0.75, and no oxide of Hf or Zr could be checked. Other temperatures are nearly unchecked, and the cold values can be much lower still, as Si₃N₄'s was at 100 K.", "at_300_k_w_per_m_k": 0.728, "along_x_y_and_z_at_300_k_w_per_m_k": [0.721, 0.714, 0.749], "by_temperature_w_per_m_k": {"100 K": 0.4, "150 K": 0.528, "200 K": 0.62, "250 K": 0.684, "300 K": 0.728, "400 K": 0.781, "500 K": 0.81, "600 K": 0.827}}, "dielectric_response": {"method": "Perturbation theory in r²SCAN+rVV10 by our DFT code, on a shifted 2×2×2 mesh, with the ions' part from the harmonic modes at Γ. One soft mode can dominate that part in a cell.", "known_error": "These weren't themselves checked against measurements. In 356 oxide cells both constants were a median 2% above those of a method in VASP, whose static constant erred by about 25% against measured oxides. That one was 1.6 to 1.8 times too high for five of nine films with much La or Zr, and only 0.4 to 0.6 of the four highest measured constants, those of Nb₂O₅, SrTa₂O₆, LaLuO₃ and a bismuth borate.", "electronic_dielectric_constant": 5.1, "static_dielectric_constant": 25.5, "mean_born_charges_e": {"Hf": 4.51, "La": 4.3, "N": -3.19, "O": -2.68}}, "run_times": ["r²SCAN+rVV10 relaxation, perturbation theory with a field and Allen–Feldman sums in our DFT code (100 atoms): 1,062 s on 16 vCPUs (AMD EPYC)."]}